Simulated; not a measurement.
{"material": "amorphous Ta₉₀Sc₁₀ oxide", "family": "amorphous high-κ oxides", "design": {"base": "Ta", "second": "Sc", "second_percent": 10, "third": null, "third_percent": 0, "fourth": null, "fourth_percent": 0, "nitrogen": 0}, "nominal_atomic_percent": {"O": 70.59, "Sc": 2.94, "Ta": 26.47}, "method": "The learned potential PET-MAD-S 1.6 cooled 6 melts of about 102 atoms (starting temperature 4100 to 4400 K) at 91 to 97 K/ps, with its pressure corrected to DFT's, to 45% of their starting temperature, and then to 300 K in a few ps. r²SCAN+rVV10 then relaxed each glass's atoms and volume at 0 K. Springs kept the hot anions from pairing. So fast a quench leaves more disorder than a real glass has, and the composition may really crystallise or unmix. VASP then calculated the cells in r²SCAN+rVV10 at one k-point, without spin. A cell counts as relaxed if no force is over 0.15 eV/Å. A learned potential proposes how the ions follow a strain or a field, and directions in which it slides are pinned. That can leave one cell's modulus a fifth too high. The moduli are Voigt's averages, an upper bound. Neighbours are counted within 1.32 times the cation's usual distance to its three nearest anions, and their means are over the cations. The mean bond length averages each kind of bond's median. The formation energy is from the elements' crystals and molecules, whose runs had their own cutoff and k-meshes, with no correction. The electrons' responses are plain r²SCAN's. The spectrum is of independent electrons on a finer mesh, with the empty bands raised by HSE06's shift. Tauc's line is fitted where α is 30,000 to 200,000 per cm, and no gap is given where it ends well below the cells' lowest transitions. The index is at 633 nm, from ε∞ in a finite field, with that spectrum's dispersion.", "check_against_measurements": {"summary": "Against measurements on dense films and bulk glasses of oxides and oxynitrides, this method's mean error, and its root-mean-square error in a change, were: density 1% low and 5% (45 cases); Young's modulus 18% low and 21% (29 cases); index 1% high and 3% (34 cases); dielectric constant κ 3% low and 37% (76 cases); Tauc gap 13% low and 23% (31 cases, and 1 with no value). Over amorphous materials of all sorts, they were 1% high and 2% for 50 bond lengths, and 1% high and 13% for 53 coordination numbers. No formation energy or thermal conductivity was compared.", "properties": {"density": {"bar": "met", "least_change_taken_as_resolved": "12%"}, "Young's modulus": {"bar": "missed, with an error in a change of 21% (23% among films), against a bar of 11% and 64% for predicting no change", "least_change_taken_as_resolved": "26%"}, "refractive index": {"bar": "missed, with an error in a change of 4.1% among films, against a bar of 3.5% and 19% for predicting no change", "least_change_taken_as_resolved": "7%"}, "dielectric constant κ": {"bar": "missed, with an error in a change of 37% (45% among films), against a bar of 15% and 90% for predicting no change", "least_change_taken_as_resolved": "57%"}, "Tauc gap": {"bar": "missed, with an error in a change of 23%, against a bar of 9% and 39% for predicting no change", "least_change_taken_as_resolved": "26%"}, "mean bond length": {"bar": "missed, with an error in a change of 2.7% among films, against a bar of 2% and 22% for predicting no change", "least_change_taken_as_resolved": "4%"}, "mean coordination number": {"bar": "missed, with an error in a change of 13% (15% among films), against a bar of 10% and 69% for predicting no change", "least_change_taken_as_resolved": "17%"}}}, "density_g_per_cm3": {"mean": 7.322, "standard_error": 0.07, "cells": 6}, "youngs_modulus_gpa": {"mean": 96.027, "standard_error": 5.363, "cells": 6}, "refractive_index": {"mean": 2.115, "standard_error": 0.01, "cells": 4}, "static_dielectric_constant": {"mean": 18.486, "standard_error": 0.445, "cells": 4}, "tauc_gap_ev": {"mean": 4.643, "standard_error": 0.038, "cells": 4}, "mean_coordination": {"mean": 5.728, "standard_error": 0.072, "cells": 6}, "mean_bond_length_angstrom": {"mean": 1.978, "standard_error": 0.004, "cells": 6}, "formation_energy_ev_per_atom": {"mean": -3.088, "standard_error": 0.005, "cells": 6}, "reuss_lower_bound_on_youngs_modulus_gpa": 87.383, "neighbours": {"O": {"Sc": {"number": 0.241, "median_distance_angstrom": 2.099}, "Ta": {"number": 2.146, "median_distance_angstrom": 1.965}}, "Sc": {"O": {"number": 5.778, "median_distance_angstrom": 2.099}}, "Ta": {"O": {"number": 5.722, "median_distance_angstrom": 1.965}}}, "spectrum": {"note": "Near and below the gap it includes the defect states that so fast a quench leaves.", "photon_energy_ev": [3.6, 4.1, 4.6, 5.1, 5.6, 6.1, 6.6, 7.1, 7.6], "epsilon_2": [0.0, 0.0, 0.014, 0.624, 2.46, 4.426, 5.499, 5.765, 5.368]}, "notes_on_the_results": {"remarks": ["HSE06's highest filled and lowest empty levels at Γ, which may be a defect's, lie 4.61, 4.66, 4.41, 4.71 eV apart in the cells. It puts the six levels on each side of the gap 1.05 eV further apart, on average, than r²SCAN does.", "Tauc's line is fitted to the cells' mean r²SCAN spectrum of independent electrons, raised by that much, where α is 30,000 to 200,000 cm⁻¹. α first reaches 10,000 cm⁻¹ at 4.80 eV and 100,000 cm⁻¹ at 5.25 eV.", "The cells' own indices are 2.144, 2.098, 2.111, 2.105, and those cells' mean density is 7.410 g/cm³."]}, "run_times": ["melt and quench on the learned potential PET-MAD-S 1.6, 4 runs (102 atoms): 4,509 to 6,427 s each on 4 vCPUs (Intel Xeon).", "r²SCAN+rVV10 relaxation in VASP, 6 runs (102 atoms): 672 to 2,174 s each on 16 vCPUs (AMD EPYC, Intel Xeon).", "r²SCAN response to a field in VASP, 4 runs (102 atoms): 1,351 to 3,453 s each on 16 vCPUs (AMD EPYC, Intel Xeon).", "r²SCAN response to a field in VASP (again, by damped steps, as the Born charges had missed their sum rule) (102 atoms): 5,191 s on 16 vCPUs (AMD EPYC).", "r²SCAN+rVV10 force constants in VASP, 4 runs (102 atoms): 556 to 804 s each on 16 vCPUs (AMD EPYC, Intel Xeon).", "r²SCAN+rVV10 elastic constants in VASP, 6 runs (102 atoms): 826 to 1,548 s each on 16 vCPUs (AMD EPYC, Intel Xeon).", "HSE06 levels in VASP, 4 runs (102 atoms): 285 to 415 s each on 16 vCPUs (AMD EPYC, Intel Xeon).", "r²SCAN optical spectrum in VASP, 4 runs (102 atoms): 686 to 1,069 s each on 16 vCPUs (AMD EPYC, Intel Xeon).", "melt and quench on the learned potential PET-MAD-S 1.6 (with VASP's single points, to correct its pressure), 2 runs (102 atoms): 4,855 to 9,723 s each on 4 vCPUs (AMD EPYC, Intel Xeon)."]}